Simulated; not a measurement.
{"formula": "NiI2", "space_group": "R-3m", "property": "infrared spectrum", "method": {"name": "r²SCAN+U+rVV10 (U = 2.4 eV on Ni), from the harmonic vibrations at Γ and the Born charges, with those charges from Berry phases, and with the electronic permittivity in HSE06", "program": "dft", "known_error": "In our tests of r²SCAN on 200 measured infrared and Raman lines of 41 crystals, half of the frequencies were within 1.6% and nine in ten within 7%, soft ones worst, but no intensity was compared with a measurement; none of those tests was on a magnet."}, "notes": ["By symmetry, the optical modes are A1g + Eg, seen in Raman spectra alone; and A2u + Eu, seen in infrared spectra alone.", "Only a few kinds of bond are examined in naming a mode's motion, so it may also stretch others.", "The lines are at their harmonic, transverse frequencies. Stability away from Γ wasn't calculated. Intensities are areas, averaged over directions and for a mole of the formula as it's written. A relative one has the largest as 100, and is null where symmetry forbids the line. Brackets give the direction of the field that is absorbed. Only the main shares of the kinetic energy are given.", "The values leave out spin–orbit coupling.", "The remaining notes are on the crystal's structure and ground state.", "In our tests on five chlorides and bromides, the gap in r²SCAN with a U was up to 1.5 eV too narrow.", "With spin–orbit coupling a gap in r²SCAN+U+rVV10 is usually too narrow, so it needn't be nearer the real one than the gap without.", "r²SCAN+U+rVV10 can choose the wrong magnetic order, or give one to a crystal that really has none."], "caution": "Some of these results are doubtful; see the notes after them.", "values": {"infrared_active_lines": 2, "strongest_line_cm-1": 148, "its_intensity_km_per_mol": 184, "total_intensity_km_per_mol": 201, "highest_polar_longitudinal_frequency_cm-1": 189, "lines": [{"frequency_cm-1": 75, "symmetry": "Eg", "relative_intensity": null, "raman_active": true, "kinetic_energy": "I 100%"}, {"frequency_cm-1": 128, "symmetry": "A1g", "relative_intensity": null, "raman_active": true, "kinetic_energy": "I 100%"}, {"frequency_cm-1": 148, "symmetry": "Eu (⊥ c)", "relative_intensity": 100, "raman_active": false, "kinetic_energy": "Ni 81%, I 19%", "motion": "stretches Ni–I"}, {"frequency_cm-1": 183, "symmetry": "A2u (∥ c)", "relative_intensity": 9, "raman_active": false, "kinetic_energy": "Ni 81%, I 19%", "motion": "stretches Ni–I"}]}, "structure": {"cell": {"a": 3.948, "c": 19.913}, "sites": [["Ni", "3a", 0, 0, 0], ["I", "6c", 0, 0, 0.2555]], "relaxed_in": "r²SCAN+U+rVV10 (U = 2.4 eV on Ni)", "starting_structure": "a calculated one from the Materials Project"}, "ground_state": {"method": "r²SCAN+U+rVV10", "program": "dft", "energy_above_hull_meV_per_atom": 0, "magnetic_order": "antiferromagnetic"}, "notes_on_the_results": {"notes": ["Those differ slightly, which adds to the error of any difference between the runs, and can by itself fail a check.", "The field's first k-mesh was too coarse, so HSE06's response is from a finer one. In our tests HSE06's electronic permittivity was 5% below the measured one in MnO, and 7 to 25% below PBEsol+U's in four oxides.", "The Born charges, as means over directions and each element's atoms, are 1.72 for Ni and −0.86 for I. A line's dipole needn't follow from the mean Born charges, since their principal values run from 0.92 to 2.12 for Ni and from −1.06 to −0.46 for I."]}, "run_times": {"this_property": ["r²SCAN+U+rVV10 finite-difference Γ-point phonons with their ground state (6 atoms, 100 k-points, spin-polarised): 31 s on 16 vCPUs (AMD EPYC).", "r²SCAN+U+rVV10 single point with Berry-phase polarisation, 4 runs (6 atoms, 8×8×8 k-mesh, spin-polarised): 9 to 29 s each on 16 vCPUs (AMD EPYC), summing to 92 s.", "HSE06 single point (6 atoms, 25 k-points, spin-polarised): 11 s on 16 vCPUs (AMD EPYC).", "HSE06 DFPT permittivity and Born charges with their ground state (6 atoms, 25 k-points, spin-polarised): 13 min on 16 vCPUs (AMD EPYC).", "PBEsol+U single point, 2 runs (6 atoms, spin-polarised): 6 s (64 k-points) and 12 s (256 k-points) on 4 vCPUs (AMD EPYC).", "PBEsol+U single point with band energies, 3 runs (6 atoms, 256 k-points, spin-polarised): from 18 s (bands at 30 k-points) to 19 s (bands at 50 k-points) on 4 vCPUs (AMD EPYC), summing to 55 s.", "PBEsol+U DFPT permittivity and Born charges with their ground state (6 atoms, 25 k-points, spin-polarised): 1.8 min on 4 vCPUs (AMD EPYC).", "PBEsol+U DFPT permittivity and Born charges with their ground state (6 atoms, 128 k-points, further k-points of its own for the field's response, spin-polarised): 45 s on 16 vCPUs (AMD EPYC).", "HSE06 DFPT permittivity and Born charges with their ground state (6 atoms, 98 k-points, further k-points of its own for the field's response, spin-polarised): 3.5 min on 32 vCPUs (AMD EPYC).", "Together these used 6.4 vCPU-hours."]}}